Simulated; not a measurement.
{"formula": "SrNiZrS3", "space_group": "Cmcm", "property": "band gap", "method": {"name": "HSE06, without phonons or spin–orbit coupling, but for the values that name the coupling", "program": "dft", "known_error": "In our tests on eight compounds of Cr, Fe, Co or Ni without moments, HSE06's gap was always wider than the measured one, by 0.5 to 2.3 eV, about as much as it lay above plain r²SCAN's."}, "notes": ["The change that spin–orbit coupling makes to the gap is from HSE06 made self-consistent with it."], "caution": "The crystal's structure or ground state is in some doubt; see the notes after the results.", "values": {"band_gap_eV": 0.31, "gap_type": "direct", "valence_top_at": "Γ", "conduction_bottom_at": "Γ", "least_direct_gap_eV": 0.31, "band_gap_with_spin_orbit_eV": 0.31, "least_direct_gap_with_spin_orbit_eV": 0.31}, "structure": {"cell": {"a": 3.74, "b": 12.988, "c": 9.588}, "sites": [["Sr", "4c", 0, 0.2553, 0.25], ["Ni", "4c", 0, 0.5284, 0.25], ["Zr", "4a", 0, 0, 0], ["S", "4c", 0, 0.929, 0.25], ["S", "8f", 0, 0.3663, 0.5623]], "relaxed_in": "r²SCAN", "starting_structure": "a calculated one from the Alexandria database"}, "ground_state": {"method": "r²SCAN", "program": "dft", "energy_above_hull_meV_per_atom": 4, "band_gap_eV": 0.0, "magnetic_order": "none"}, "notes_on_the_results": {"notes": ["The remaining notes are on the crystal's structure and ground state.", "The ground state's bands, in r²SCAN, touch or overlap only slightly, and that functional can close a real gap."]}, "run_times": {"this_property": ["HSE06 single point with band energies, 7 runs (12 atoms): from 16 s (24 k-points, bands at 4 k-points) to 33 s (96 k-points, bands at 4 k-points) on 16 vCPUs (AMD EPYC), summing to 2.7 min.", "HSE06 single point, 3 runs (12 atoms): from 12 s (24 k-points) to 25 s (96 k-points) on 16 vCPUs (AMD EPYC), summing to 58 s.", "r²SCAN+SOC single point with band energies (12 atoms, 120 k-points, with a search for the band edges over many further k-points): 50 s on 16 vCPUs (AMD EPYC).", "HSE06+SOC single point with band energies, 2 runs (12 atoms, 48 k-points): 1.9 min (bands at 2 k-points) and 2.0 min (bands at 4 k-points) on 32 vCPUs (AMD EPYC).", "Together these used 3.3 vCPU-hours."]}}